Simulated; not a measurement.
{"material": "amorphous Si₇₀Ta₃₀ oxynitride with 18% N", "family": "silicate, aluminate and oxynitride glasses", "design": {"Al": 0, "Mg": 0, "Sr": 0, "La": 0, "Y": 0, "Sc": 0, "Ta": 30, "Ti": 0, "nitrogen": 18}, "nominal_atomic_percent": {"Si": 23.55, "Ta": 10.09, "O": 54.41, "N": 11.94}, "method": "A learned potential (a NEP fitted to r²SCAN) cooled 16 melts of about 399 atoms from 3924 K at 7 K/ps in LAMMPS. Anions were kept from pairing in the melts, and any percentage of N in the name is of the anions. The densities and neighbours are the potential's, at 300 K, over the 16 that stayed amorphous. The mean coordination counts the anions around a cation, which lie within 2.1 Å of Si and 2.6 Å of Ta, or 0.1 Å more for nitrogen. The neighbours are counted in the same way. The rest are means over small cells, which the potential quenched faster. r²SCAN in the DFT code relaxed the atoms without spin, in a cell whose volume the potential had set, and HSE06 was run on the result. A gap lies between a cell's highest filled and lowest empty levels at Γ, so tail and defect states count. The formation energy is from the elements' crystals and O₂ and N₂ molecules, with no correction. The quench is many orders of magnitude faster than any real melt's, and the glass has no hydrogen or pores, so a deposited film may be denser or lighter. This composition may crystallise, unmix or lose nitrogen when it is really melted.", "check_against_measurements": {"summary": "This method's density was compared with 56 measurements on bulk silicate, aluminate and oxynitride glasses, of which 23 were new after the potential's last refit. It was 4% low on average and 11% low at worst, in the only glass with Ta, and a change between two glasses was off by 3.7% (root mean square). Only one glass had Ti, and every one with nitrogen also had Mg, Sr, Sc, Y or La. The number density is the same quantity over the known mean mass, so it has the same errors. No deposited film was compared, and nor was any gap, formation energy or coordination number.", "properties": {"density": {"bar": "met", "least_change_taken_as_resolved": "8%"}, "number density": {"bar": "met", "least_change_taken_as_resolved": "8%"}}}, "density_g_per_cm3": {"mean": 3.981, "standard_error": 0.016}, "atoms_per_nm3": {"mean": 68.009, "standard_error": 0.215}, "mean_coordination": {"mean": 4.303, "standard_error": 0.009}, "formation_energy_ev_per_atom": {"mean": -2.503, "standard_error": 0.014}, "r2scan_gap_ev": {"mean": 2.904, "standard_error": 0.144}, "hse06_gap_ev": {"mean": 3.81, "standard_error": 0.155}, "each_glass_density_g_per_cm3": [3.848, 3.99, 4.018, 4.051, 4.011, 4.049, 3.956, 3.911, 3.989, 3.948, 3.927, 3.985, 3.978, 4.054, 3.913, 4.076], "neighbours": {"Si": {"O": {"number": 3.165, "distance_angstrom": 1.631}, "N": {"number": 0.838, "distance_angstrom": 1.727}}, "Ta": {"O": {"number": 3.634, "distance_angstrom": 1.961}, "N": {"number": 1.371, "distance_angstrom": 2.018}}}, "small_cells": {"asked": 6, "relaxed": 6, "with_hse06": 6, "whose_relaxation_ended_early": 0, "with_crystalline_order": 0}, "run_times": ["a learned potential's quench at 7 K/ps in LAMMPS, 4 melts to a run, 4 runs (398 to 401 atoms): 4,054 to 4,330 s each on 4 vCPUs (AMD EPYC).", "a learned potential's quench of 6 small cells in LAMMPS (80 atoms): 198 s on 4 vCPUs (AMD EPYC).", "r²SCAN relaxation, 6 runs (80 to 83 atoms): 36 to 153 s each on 16 vCPUs (AMD EPYC, Intel Xeon).", "r²SCAN single point, 6 runs (80 to 83 atoms): 5 to 20 s each on 16 vCPUs (AMD EPYC, Intel Xeon).", "HSE06 single point, 6 runs (80 to 83 atoms): 13 to 25 s each on 16 vCPUs (AMD EPYC, Intel Xeon)."]}